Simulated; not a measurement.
{"series": "Ions by the loss of OH from MCl2(OH), in the gas", "what_changes": "the central atom, M", "about": "These values are gathered from the members' own records, and the series may have further members that aren't given here. A pair of members is compared in the methods that have both. The methods disagree on it if two put it in opposite orders, each by more than any stated margin, and it's otherwise too close to tell if one is within that margin. Signs are counted likewise. A percentage is null where the mean size is within the margin. Agreement between methods doesn't show that they're right.", "quantities": [{"quantity": "the threshold at 0 K of dissociative attachment, with the electron on what is lost, in eV", "methods_and_checks": ["A threshold is the least energy that an electron has to bring for the parts at rest, with no barrier or resonance calculated, and a negative one means that the step gives out energy. Single points in PySCF, in a triple-zeta basis with diffuse functions (quadruple zeta for CCSD(T)), on ωB97X-D3(BJ) structures, with a shared spin–orbit shift and, unless the value is vertical, zero-point energy. A member may never have been made. Each ion has the lowest form that any start reached. Other isomers weren't searched for, and may lie lower. Thresholds of attachment aren't checked against measurements."], "members": [{"member": "e⁻ + TiCl2(OH) → TiCl2 + OH⁻", "ωB97M-V": 3.16, "PBE0-D3(BJ)": 3.26, "r²SCAN-D4": 3.42, "B2GP-PLYP-D3(BJ)": 3.22, "CCSD(T)": 3.33}, {"member": "e⁻ + ZrCl2(OH) → ZrCl2 + OH⁻", "ωB97M-V": 4.0, "PBE0-D3(BJ)": 3.97, "r²SCAN-D4": 3.98, "B2GP-PLYP-D3(BJ)": 3.98, "CCSD(T)": 4.0}, {"member": "e⁻ + HfCl2(OH) → HfCl2 + OH⁻", "note": "In the reference determinant of CCSD(T), HfCl2 is a mixture of spins (⟨S²⟩ is 0.51, against 0.00 for a pure singlet), which makes CCSD(T) and B2GP-PLYP-D3(BJ) less sure.", "ωB97M-V": 3.84, "PBE0-D3(BJ)": 4.07, "r²SCAN-D4": 4.2, "B2GP-PLYP-D3(BJ)": 3.99, "CCSD(T)": 3.87}, {"member": "e⁻ + TaCl2(OH) → TaCl2 + OH⁻", "note": "The methods disagree on the spin of TaCl2: the doublet is lower in ωB97M-V, by up to 0.03 eV. The relaxed TaCl2 is taken as the quartet in every method. The triplet of TaCl2(OH) lies too close to its singlet to be sure of its spin. Its own record has more doubts.", "ωB97M-V": 3.86, "PBE0-D3(BJ)": 3.67, "r²SCAN-D4": 3.77, "B2GP-PLYP-D3(BJ)": 3.74, "CCSD(T)": 3.65}, {"member": "e⁻ + MoCl2(OH) → MoCl2 + OH⁻", "ωB97M-V": 2.55, "PBE0-D3(BJ)": 2.61, "r²SCAN-D4": 2.66, "B2GP-PLYP-D3(BJ)": 2.58, "CCSD(T)": 2.52}, {"member": "e⁻ + WCl2(OH) → WCl2 + OH⁻", "note": "The triplet of WCl2 lies too close to its quintet to be sure of its spin.", "ωB97M-V": 3.15, "PBE0-D3(BJ)": 3.18, "r²SCAN-D4": 3.23, "B2GP-PLYP-D3(BJ)": 3.17, "CCSD(T)": 3.03}, {"member": "e⁻ + RuCl2(OH) → RuCl2 + OH⁻", "note": "The doublet of RuCl2(OH) lies too close to its quartet to be sure of its spin.", "ωB97M-V": 0.7, "PBE0-D3(BJ)": 0.87, "r²SCAN-D4": 1.15, "B2GP-PLYP-D3(BJ)": 0.73, "CCSD(T)": 0.68}, {"member": "e⁻ + CoCl2(OH) → CoCl2 + OH⁻", "ωB97M-V": 0.02, "PBE0-D3(BJ)": 0.37, "r²SCAN-D4": 0.89, "B2GP-PLYP-D3(BJ)": 0.01, "CCSD(T)": 0.25}, {"member": "e⁻ + RhCl2(OH) → RhCl2 + OH⁻", "note": "The methods disagree on the spin of RhCl2(OH): the triplet is lower in r²SCAN-D4, by up to 0.03 eV. The relaxed RhCl2(OH) is taken as the singlet in every method.", "ωB97M-V": 0.39, "PBE0-D3(BJ)": 0.53, "r²SCAN-D4": 0.82, "B2GP-PLYP-D3(BJ)": 0.66, "CCSD(T)": 0.52}, {"member": "e⁻ + IrCl2(OH) → IrCl2 + OH⁻", "note": "The triplet of IrCl2(OH) lies too close to its singlet to be sure of its spin.", "ωB97M-V": 0.77, "PBE0-D3(BJ)": 1.0, "r²SCAN-D4": 1.08, "B2GP-PLYP-D3(BJ)": 0.95, "CCSD(T)": 0.83}, {"member": "e⁻ + BCl2(OH) → BCl2 + OH⁻", "ωB97M-V": 4.66, "PBE0-D3(BJ)": 4.55, "r²SCAN-D4": 4.42, "B2GP-PLYP-D3(BJ)": 4.5, "CCSD(T)": 4.52}, {"member": "e⁻ + AlCl2(OH) → AlCl2 + OH⁻", "ωB97M-V": 3.75, "PBE0-D3(BJ)": 3.59, "r²SCAN-D4": 3.61, "B2GP-PLYP-D3(BJ)": 3.65, "CCSD(T)": 3.7}, {"member": "e⁻ + GaCl2(OH) → GaCl2 + OH⁻", "ωB97M-V": 2.48, "PBE0-D3(BJ)": 2.48, "r²SCAN-D4": 2.46, "B2GP-PLYP-D3(BJ)": 2.5, "CCSD(T)": 2.57}, {"member": "e⁻ + InCl2(OH) → InCl2 + OH⁻", "ωB97M-V": 1.77, "PBE0-D3(BJ)": 1.73, "r²SCAN-D4": 1.71, "B2GP-PLYP-D3(BJ)": 1.7, "CCSD(T)": 1.78}, {"member": "e⁻ + SiCl2(OH) → SiCl2 + OH⁻", "ωB97M-V": 1.69, "PBE0-D3(BJ)": 2.01, "r²SCAN-D4": 2.13, "B2GP-PLYP-D3(BJ)": 1.84, "CCSD(T)": 1.77}, {"member": "e⁻ + GeCl2(OH) → GeCl2 + OH⁻", "ωB97M-V": 0.43, "PBE0-D3(BJ)": 0.61, "r²SCAN-D4": 0.69, "B2GP-PLYP-D3(BJ)": 0.47, "CCSD(T)": 0.44}, {"member": "e⁻ + SnCl2(OH) → SnCl2 + OH⁻", "ωB97M-V": 0.13, "PBE0-D3(BJ)": 0.24, "r²SCAN-D4": 0.33, "B2GP-PLYP-D3(BJ)": 0.03, "CCSD(T)": 0.06}], "agreement": {"margin": 0.05, "all methods": {"on_each_member's_sign": {"agree": 15, "disagree": 0, "too_close_to_tell": 2}, "on_each_pair's_order": {"agree": 125, "disagree": 7, "too_close_to_tell": 4}}, "PBE0-D3(BJ) against ωB97M-V": {"on_each_member's_sign": {"agree": 16, "disagree": 0, "too_close_to_tell": 1}, "on_each_pair's_order": {"agree": 130, "disagree": 3, "too_close_to_tell": 3}, "mean_difference": 0.0818, "mean_absolute_difference_as_percent_of_the_mean_size": 6.6, "mean_absolute_difference_in_changes_between_members_as_percent_of_their_mean_size": 10.1}, "r²SCAN-D4 against ωB97M-V": {"on_each_member's_sign": {"agree": 16, "disagree": 0, "too_close_to_tell": 1}, "on_each_pair's_order": {"agree": 127, "disagree": 6, "too_close_to_tell": 3}, "mean_difference": 0.188, "mean_absolute_difference_as_percent_of_the_mean_size": 11.6, "mean_absolute_difference_in_changes_between_members_as_percent_of_their_mean_size": 17.3}, "B2GP-PLYP-D3(BJ) against ωB97M-V": {"on_each_member's_sign": {"agree": 15, "disagree": 0, "too_close_to_tell": 2}, "on_each_pair's_order": {"agree": 130, "disagree": 1, "too_close_to_tell": 5}, "mean_difference": 0.0218, "mean_absolute_difference_as_percent_of_the_mean_size": 4.1, "mean_absolute_difference_in_changes_between_members_as_percent_of_their_mean_size": 7.3}, "CCSD(T) against ωB97M-V": {"on_each_member's_sign": {"agree": 16, "disagree": 0, "too_close_to_tell": 1}, "on_each_pair's_order": {"agree": 129, "disagree": 1, "too_close_to_tell": 6}, "mean_difference": 0.01, "mean_absolute_difference_as_percent_of_the_mean_size": 3.9, "mean_absolute_difference_in_changes_between_members_as_percent_of_their_mean_size": 7.1}}}, {"quantity": "the threshold at 0 K of dissociative ionisation, in eV", "methods_and_checks": ["A threshold is the least energy that an electron has to bring for the parts at rest, with no barrier or resonance calculated, and a negative one means that the step gives out energy. Single points in PySCF, in a triple-zeta basis with diffuse functions (quadruple zeta for CCSD(T)), on ωB97X-D3(BJ) structures, with a shared spin–orbit shift and, unless the value is vertical, zero-point energy. A member may never have been made. Each ion has the lowest form that any start reached. Other isomers weren't searched for, and may lie lower. The check that follows covers only the members that are marked as within it. On 16 measured thresholds of dissociative ionisation (of halomethanes, three hydrides and three carbonyls), ωB97M-V is off by a mean of 0.25 eV (2.1%), which passes the limit of 3% that was set beforehand, as do its trends."], "members": [{"member": "e⁻ + ZrCl2(OH) → ZrCl2⁺ + OH + 2 e⁻", "ωB97M-V": 12.9, "PBE0-D3(BJ)": 12.77, "r²SCAN-D4": 12.79, "B2GP-PLYP-D3(BJ)": 12.95, "CCSD(T)": 13.03}, {"member": "e⁻ + HfCl2(OH) → HfCl2⁺ + OH + 2 e⁻", "ωB97M-V": 13.21, "PBE0-D3(BJ)": 13.05, "r²SCAN-D4": 13.16, "B2GP-PLYP-D3(BJ)": 13.19, "CCSD(T)": 13.27}, {"member": "e⁻ + TaCl2(OH) → TaCl2⁺ + OH + 2 e⁻", "note": "The triplet of TaCl2(OH) lies too close to its singlet to be sure of its spin. In ωB97M-V, TaCl2(OH) is a mixture of spins (⟨S²⟩ is 0.32, against 0.00 for a pure singlet), and no energy is corrected for that.", "ωB97M-V": 13.28, "PBE0-D3(BJ)": 13.01, "r²SCAN-D4": 13.08, "B2GP-PLYP-D3(BJ)": 13.18, "CCSD(T)": 13.26}, {"member": "e⁻ + MoCl2(OH) → MoCl2⁺ + OH + 2 e⁻", "ωB97M-V": 12.94, "PBE0-D3(BJ)": 12.82, "r²SCAN-D4": 12.79, "B2GP-PLYP-D3(BJ)": 12.87, "CCSD(T)": 12.92}, {"member": "e⁻ + WCl2(OH) → WCl2⁺ + OH + 2 e⁻", "ωB97M-V": 12.89, "PBE0-D3(BJ)": 12.77, "r²SCAN-D4": 12.76, "B2GP-PLYP-D3(BJ)": 12.82, "CCSD(T)": 12.79}, {"member": "e⁻ + RuCl2(OH) → RuCl2⁺ + OH + 2 e⁻", "note": "The doublet of RuCl2(OH) lies too close to its quartet to be sure of its spin.", "ωB97M-V": 12.18, "PBE0-D3(BJ)": 12.09, "r²SCAN-D4": 12.19, "B2GP-PLYP-D3(BJ)": 12.11, "CCSD(T)": 12.24}, {"member": "e⁻ + CoCl2(OH) → CoCl2⁺ + OH + 2 e⁻", "ωB97M-V": 12.54, "PBE0-D3(BJ)": 12.34, "r²SCAN-D4": 12.47, "B2GP-PLYP-D3(BJ)": 12.37, "CCSD(T)": 12.64}, {"member": "e⁻ + RhCl2(OH) → RhCl2⁺ + OH + 2 e⁻", "note": "The methods disagree on the spin of RhCl2(OH): the triplet is lower in r²SCAN-D4, by up to 0.03 eV. The relaxed RhCl2(OH) is taken as the singlet in every method. The methods disagree on the spin of RhCl2⁺: the triplet is lower in ωB97M-V, by up to 0.05 eV. The relaxed RhCl2⁺ is taken as the quintet in every method.", "ωB97M-V": 12.43, "PBE0-D3(BJ)": 12.1, "r²SCAN-D4": 12.11, "B2GP-PLYP-D3(BJ)": 12.31, "CCSD(T)": 12.43}, {"member": "e⁻ + IrCl2(OH) → IrCl2⁺ + OH + 2 e⁻", "note": "The triplet of IrCl2(OH) lies too close to its singlet to be sure of its spin.", "ωB97M-V": 12.55, "PBE0-D3(BJ)": 12.35, "r²SCAN-D4": 12.4, "B2GP-PLYP-D3(BJ)": 12.58, "CCSD(T)": 12.58}, {"member": "e⁻ + BCl2(OH) → BCl2⁺ + OH + 2 e⁻", "ωB97M-V": 13.57, "PBE0-D3(BJ)": 13.57, "r²SCAN-D4": 13.51, "B2GP-PLYP-D3(BJ)": 13.54, "CCSD(T)": 13.64}, {"member": "e⁻ + AlCl2(OH) → AlCl2⁺ + OH + 2 e⁻", "ωB97M-V": 13.19, "PBE0-D3(BJ)": 13.11, "r²SCAN-D4": 13.18, "B2GP-PLYP-D3(BJ)": 13.2, "CCSD(T)": 13.3}, {"member": "e⁻ + GaCl2(OH) → GaCl2⁺ + OH + 2 e⁻", "ωB97M-V": 12.31, "PBE0-D3(BJ)": 12.24, "r²SCAN-D4": 12.35, "B2GP-PLYP-D3(BJ)": 12.35, "CCSD(T)": 12.47}, {"member": "e⁻ + InCl2(OH) → InCl2⁺ + OH + 2 e⁻", "ωB97M-V": 11.57, "PBE0-D3(BJ)": 11.45, "r²SCAN-D4": 11.56, "B2GP-PLYP-D3(BJ)": 11.56, "CCSD(T)": 11.68}, {"member": "e⁻ + SiCl2(OH) → SiCl2⁺ + OH + 2 e⁻", "ωB97M-V": 13.02, "PBE0-D3(BJ)": 13.05, "r²SCAN-D4": 13.07, "B2GP-PLYP-D3(BJ)": 13.08, "CCSD(T)": 13.17}, {"member": "e⁻ + GeCl2(OH) → GeCl2⁺ + OH + 2 e⁻", "ωB97M-V": 12.26, "PBE0-D3(BJ)": 12.22, "r²SCAN-D4": 12.29, "B2GP-PLYP-D3(BJ)": 12.29, "CCSD(T)": 12.38}, {"member": "e⁻ + SnCl2(OH) → SnCl2⁺ + OH + 2 e⁻", "ωB97M-V": 11.78, "PBE0-D3(BJ)": 11.67, "r²SCAN-D4": 11.76, "B2GP-PLYP-D3(BJ)": 11.74, "CCSD(T)": 11.85}], "agreement": {"margin": 0.05, "all methods": {"on_each_member's_sign": {"agree": 16, "disagree": 0}, "on_each_pair's_order": {"agree": 105, "disagree": 6, "too_close_to_tell": 9}}, "PBE0-D3(BJ) against ωB97M-V": {"on_each_member's_sign": {"agree": 16, "disagree": 0}, "on_each_pair's_order": {"agree": 107, "disagree": 3, "too_close_to_tell": 10}, "mean_difference": -0.126, "mean_absolute_difference_as_percent_of_the_mean_size": 1.0, "mean_absolute_difference_in_changes_between_members_as_percent_of_their_mean_size": 16.2}, "r²SCAN-D4 against ωB97M-V": {"on_each_member's_sign": {"agree": 16, "disagree": 0}, "on_each_pair's_order": {"agree": 107, "disagree": 5, "too_close_to_tell": 8}, "mean_difference": -0.0719, "mean_absolute_difference_as_percent_of_the_mean_size": 0.7, "mean_absolute_difference_in_changes_between_members_as_percent_of_their_mean_size": 17.4}, "B2GP-PLYP-D3(BJ) against ωB97M-V": {"on_each_member's_sign": {"agree": 16, "disagree": 0}, "on_each_pair's_order": {"agree": 109, "disagree": 0, "too_close_to_tell": 11}, "mean_difference": -0.03, "mean_absolute_difference_as_percent_of_the_mean_size": 0.5, "mean_absolute_difference_in_changes_between_members_as_percent_of_their_mean_size": 11.9}, "CCSD(T) against ωB97M-V": {"on_each_member's_sign": {"agree": 16, "disagree": 0}, "on_each_pair's_order": {"agree": 110, "disagree": 0, "too_close_to_tell": 10}, "mean_difference": 0.0644, "mean_absolute_difference_as_percent_of_the_mean_size": 0.6, "mean_absolute_difference_in_changes_between_members_as_percent_of_their_mean_size": 12.5}}}, {"quantity": "the threshold at 0 K of dissociative attachment, with the electron on what remains, in eV", "methods_and_checks": ["A threshold is the least energy that an electron has to bring for the parts at rest, with no barrier or resonance calculated, and a negative one means that the step gives out energy. Single points in PySCF, in a triple-zeta basis with diffuse functions (quadruple zeta for CCSD(T)), on ωB97X-D3(BJ) structures, with a shared spin–orbit shift and, unless the value is vertical, zero-point energy. A member may never have been made. Each ion has the lowest form that any start reached. Other isomers weren't searched for, and may lie lower. Thresholds of attachment aren't checked against measurements."], "members": [{"member": "e⁻ + ZrCl2(OH) → ZrCl2⁻ + OH", "ωB97M-V": 4.15, "PBE0-D3(BJ)": 4.28, "r²SCAN-D4": 4.26, "B2GP-PLYP-D3(BJ)": 4.25, "CCSD(T)": 4.19}, {"member": "e⁻ + HfCl2(OH) → HfCl2⁻ + OH", "ωB97M-V": 4.29, "PBE0-D3(BJ)": 4.37, "r²SCAN-D4": 4.58, "B2GP-PLYP-D3(BJ)": 4.38, "CCSD(T)": 4.31}, {"member": "e⁻ + TaCl2(OH) → TaCl2⁻ + OH", "note": "The methods disagree on the spin of TaCl2⁻: the singlet is lower in r²SCAN-D4, by up to 0.10 eV. The relaxed TaCl2⁻ is taken as the triplet in every method. The triplet of TaCl2(OH) lies too close to its singlet to be sure of its spin. Its own record has more doubts.", "ωB97M-V": 3.86, "PBE0-D3(BJ)": 3.9, "r²SCAN-D4": 4.18, "B2GP-PLYP-D3(BJ)": 3.91, "CCSD(T)": 3.82}, {"member": "e⁻ + MoCl2(OH) → MoCl2⁻ + OH", "ωB97M-V": 1.9, "PBE0-D3(BJ)": 1.8, "r²SCAN-D4": 1.93, "B2GP-PLYP-D3(BJ)": 1.95, "CCSD(T)": 1.85}, {"member": "e⁻ + WCl2(OH) → WCl2⁻ + OH", "note": "The methods disagree on the spin of WCl2⁻: the sextet is lower in PBE0-D3(BJ) and r²SCAN-D4, by up to 0.41 eV. The relaxed WCl2⁻ is taken as the quartet in every method.", "ωB97M-V": 2.7, "PBE0-D3(BJ)": 2.98, "r²SCAN-D4": 3.2, "B2GP-PLYP-D3(BJ)": 2.87, "CCSD(T)": 2.75}, {"member": "e⁻ + RuCl2(OH) → RuCl2⁻ + OH", "note": "The doublet of RuCl2(OH) lies too close to its quartet to be sure of its spin.", "ωB97M-V": -0.34, "PBE0-D3(BJ)": -0.03, "r²SCAN-D4": 0.29, "B2GP-PLYP-D3(BJ)": -0.2, "CCSD(T)": -0.2}, {"member": "e⁻ + CoCl2(OH) → CoCl2⁻ + OH", "note": "ωB97M-V is 0.36 eV from CCSD(T) for this value, so the main value is unsure. In the reference determinant of B2GP-PLYP-D3(BJ), CoCl2⁻ is a mixture of spins (⟨S²⟩ is 2.17, against 2.00 for a pure triplet), which makes B2GP-PLYP-D3(BJ) less sure.", "ωB97M-V": -0.81, "PBE0-D3(BJ)": -0.47, "r²SCAN-D4": -0.01, "B2GP-PLYP-D3(BJ)": -0.94, "CCSD(T)": -0.45}, {"member": "e⁻ + RhCl2(OH) → RhCl2⁻ + OH", "note": "The methods disagree on the spin of RhCl2(OH): the triplet is lower in r²SCAN-D4, by up to 0.03 eV. The relaxed RhCl2(OH) is taken as the singlet in every method. CCSD(T) is unsure, since its triples move it by 0.61 eV for this value.", "ωB97M-V": -1.29, "PBE0-D3(BJ)": -1.07, "r²SCAN-D4": -0.75, "B2GP-PLYP-D3(BJ)": -1.06, "CCSD(T)": -1.08}, {"member": "e⁻ + IrCl2(OH) → IrCl2⁻ + OH", "note": "The triplet of IrCl2(OH) lies too close to its singlet to be sure of its spin.", "ωB97M-V": -0.57, "PBE0-D3(BJ)": -0.36, "r²SCAN-D4": -0.2, "B2GP-PLYP-D3(BJ)": -0.37, "CCSD(T)": -0.46}, {"member": "e⁻ + BCl2(OH) → BCl2⁻ + OH", "ωB97M-V": 4.94, "PBE0-D3(BJ)": 4.96, "r²SCAN-D4": 4.94, "B2GP-PLYP-D3(BJ)": 5.01, "CCSD(T)": 4.86}, {"member": "e⁻ + AlCl2(OH) → AlCl2⁻ + OH", "ωB97M-V": 3.03, "PBE0-D3(BJ)": 2.95, "r²SCAN-D4": 3.13, "B2GP-PLYP-D3(BJ)": 3.14, "CCSD(T)": 3.13}, {"member": "e⁻ + GaCl2(OH) → GaCl2⁻ + OH", "ωB97M-V": 1.07, "PBE0-D3(BJ)": 1.08, "r²SCAN-D4": 1.14, "B2GP-PLYP-D3(BJ)": 1.21, "CCSD(T)": 1.25}, {"member": "e⁻ + InCl2(OH) → InCl2⁻ + OH", "ωB97M-V": 0.17, "PBE0-D3(BJ)": 0.1, "r²SCAN-D4": 0.13, "B2GP-PLYP-D3(BJ)": 0.09, "CCSD(T)": 0.2}, {"member": "e⁻ + SiCl2(OH) → SiCl2⁻ + OH", "ωB97M-V": 2.32, "PBE0-D3(BJ)": 2.29, "r²SCAN-D4": 2.4, "B2GP-PLYP-D3(BJ)": 2.41, "CCSD(T)": 2.38}, {"member": "e⁻ + GeCl2(OH) → GeCl2⁻ + OH", "ωB97M-V": 0.71, "PBE0-D3(BJ)": 0.71, "r²SCAN-D4": 0.78, "B2GP-PLYP-D3(BJ)": 0.79, "CCSD(T)": 0.79}, {"member": "e⁻ + SnCl2(OH) → SnCl2⁻ + OH", "ωB97M-V": 0.24, "PBE0-D3(BJ)": 0.21, "r²SCAN-D4": 0.29, "B2GP-PLYP-D3(BJ)": 0.2, "CCSD(T)": 0.26}], "agreement": {"margin": 0.05, "all methods": {"on_each_member's_sign": {"agree": 14, "disagree": 1, "too_close_to_tell": 1}, "on_each_pair's_order": {"agree": 116, "disagree": 3, "too_close_to_tell": 1}}, "PBE0-D3(BJ) against ωB97M-V": {"on_each_member's_sign": {"agree": 15, "disagree": 0, "too_close_to_tell": 1}, "on_each_pair's_order": {"agree": 119, "disagree": 0, "too_close_to_tell": 1}, "mean_difference": 0.0831, "mean_absolute_difference_as_percent_of_the_mean_size": 6.0, "mean_absolute_difference_in_changes_between_members_as_percent_of_their_mean_size": 7.1}, "r²SCAN-D4 against ωB97M-V": {"on_each_member's_sign": {"agree": 14, "disagree": 1, "too_close_to_tell": 1}, "on_each_pair's_order": {"agree": 116, "disagree": 3, "too_close_to_tell": 1}, "mean_difference": 0.245, "mean_absolute_difference_as_percent_of_the_mean_size": 12.3, "mean_absolute_difference_in_changes_between_members_as_percent_of_their_mean_size": 12.0}, "B2GP-PLYP-D3(BJ) against ωB97M-V": {"on_each_member's_sign": {"agree": 16, "disagree": 0}, "on_each_pair's_order": {"agree": 120, "disagree": 0}, "mean_difference": 0.0794, "mean_absolute_difference_as_percent_of_the_mean_size": 5.5, "mean_absolute_difference_in_changes_between_members_as_percent_of_their_mean_size": 4.5}, "CCSD(T) against ωB97M-V": {"on_each_member's_sign": {"agree": 16, "disagree": 0}, "on_each_pair's_order": {"agree": 119, "disagree": 0, "too_close_to_tell": 1}, "mean_difference": 0.0769, "mean_absolute_difference_as_percent_of_the_mean_size": 4.8, "mean_absolute_difference_in_changes_between_members_as_percent_of_their_mean_size": 5.1}}}]}